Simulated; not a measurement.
{"property": "core-level binding energies and their shifts (XPS)", "molecule": "CoCp(CO)2", "molecule_name": "dicarbonyl(cyclopentadienyl)cobalt", "structure_from": "One conformer of a single free molecule, which r²SCAN+rVV10 in our DFT code relaxed from the learned potential OrbMol's. Some such vapours are largely dimers, and some of these compounds may never have been made.", "series": ["Core levels of compounds of Co, as free molecules, changing the ligands"], "definition": "A binding energy is the energy that takes one electron out of that atom's core shell, with the other electrons relaxed and the nuclei held, as in the main line of an X-ray photoelectron spectrum (XPS). It counts from the vacuum level. A shift is this line less the other, so that a positive one is a higher binding energy. Its initial-state part is the change in the depth of the shell's Kohn–Sham level without a hole, and its final-state part is the rest, which is negative where the hole is better screened. Satellites, multiplets and vibrations are left out.", "method": "Plane-wave PAW DFT in VASP 6.6.1, in r²SCAN, HSE06, RPBE and PBEsol, all on that one structure, with a cutoff of 450 eV, real-space projectors, Gaussian smearing of 0.05 eV and a cube 16 Å wide, with the Coulomb kernel cut off. The PAW files are Co, C, H and O. Each energy is the difference of two self-consistent total energies, with and without the hole (ΔSCF). The hole is spherical and has no spin, and the rest of the core is frozen. The runs have no spin. The electron leaves the molecule. With a hole the bands' fillings are held, with few or no empty bands, so VASP's warnings of too few bands and of their order are expected. The energy is minimised until a step gains under 3 meV, or for at most 40 steps (twice, if those still gain over 30), in PBEsol from the ground state's orbitals, and then in each other functional from the last one's. That aims at the state which grows out of the ground state, though where the hole pulls an empty level down, electrons can drift into it. Charges are Bader's, from critic2, and count the hole's own. They're only a rough guide to a shift, since a hole makes its atom's basin swell, and the border between two atoms of one element moves easily.", "scale": "The calculation gives only differences, so each functional is made to match one measured line of each element, which no shift depends on: Co 2p3/2 at 778.06 eV from the Fermi level in CoTe₂ (as given by Shelke et al., 2025), with HSE06 made to match r²SCAN on CoCp(CO)2 gas instead; C 1s at 290.84 eV in CH4 gas (as given by Wang and Chong, 2025); O 1s at 539.9 eV in H2O gas (as given by Ozaki et al., 2016). ", "known_errors": "Our lab check was on free molecules. r²SCAN missed 90 measured shifts between two gases or two atoms of one by 0.14 eV on average, or 7% of their mean size (HSE06 by 0.16 eV, RPBE by 0.21 eV and PBEsol by 0.17 eV), and by 0.8 at most, and had the right sign in 86 of the 86 of 0.2 eV or more. That met our own marks. A transition metal's own line in a compound is less sure: r²SCAN missed 6 measured shifts of Ti, Cr, Fe and Co between gases by 0.45 eV on average, or 18% (HSE06 by 0.30 eV). The scale of Co is set in a metallic crystal, and carries over to other materials less well. On such scales r²SCAN's binding energies of gases were off from measurements by -0.1 to +0.1 eV for Sn, -1.2 to -0.3 eV for Ti, -1.1 to -0.3 eV for Cr, +0.3 to +0.4 eV for Fe and +0.2 to +0.9 eV for Co (at most 0.3%), and no other element was tested. A distance between such a line and another element's has that error too, and shifts between like compounds should be surer. On the molecules by which we chose the PAW files, r²SCAN's shifts differed on average from those of all-electron PySCF, whose whole core relaxes, by 0.04 eV for Co (5%; 2 molecules; 0.17 eV in the final-state part alone), 0.05 eV for C (1%; 10 molecules; 0.03 eV in the final-state part alone) and 0.03 eV for O (2%; 8 molecules; 0.05 eV in the final-state part alone). A line also depends on its structure: bonds 0.02 Å shorter moved one molecule's Hf 4f by 0.22 eV.", "second_code": "PySCF repeated the shifts on the same structures, also with a spherical hole that has no spin, but always in the line's own shell, and with the whole core relaxed. Its r²SCAN has all electrons, scalar relativity (X2C), and Dyall's triple-zeta basis, with its core functions on the hole's atom. That missed 84 of our check's measured shifts by 0.14 eV on average, or 7%, where VASP's r²SCAN missed them by 0.13.", "lines": [{"line": "Co 2p3/2", "atom": "Co1", "which_is": "Co bonded to 7 C", "atoms_like_it_with_itself": 1, "bond_lengths_ang": {"C": "1.71 to 2.09"}, "binding_energy_eV": {"r²SCAN": 786.47, "HSE06": 786.47, "RPBE": 786.33, "PBEsol": 786.43}, "in_r²SCAN": {"bader_charge_without_and_with_the_hole_e": [0.57, 0.48]}}, {"line": "C 1s", "atom": "C2", "which_is": "C bonded to H, 2 C and Co", "atoms_like_it_with_itself": 5, "bond_lengths_ang": {"H": [1.08], "C": [1.4, 1.44], "Co": [2.09]}, "binding_energy_eV": {"r²SCAN": 290.89, "HSE06": 290.86, "RPBE": 290.79, "PBEsol": 291.0}, "shifts": [{"from": "free CH4's C bonded to 4 H", "eV": {"r²SCAN": 0.05, "HSE06": 0.02, "RPBE": -0.05, "PBEsol": 0.16}, "initial-state_part_in_r²SCAN_eV": 1.62, "final-state_part_in_r²SCAN_eV": -1.57}], "that_shift_in_PySCF": {"eV": {"r²SCAN": 0.03}}, "in_r²SCAN": {"bader_charge_without_and_with_the_hole_e": [-0.14, -1.24], "range_of_the_like_atoms'_initial-state_shifts_from_this_one_eV": [-0.12, 0.13]}}, {"line": "C 1s", "atom": "C3", "which_is": "C bonded to O and Co", "atoms_like_it_with_itself": 2, "bond_lengths_ang": {"O": [1.15], "Co": [1.71]}, "binding_energy_eV": {"r²SCAN": 292.82, "HSE06": 293.22, "RPBE": 292.54, "PBEsol": 292.87}, "shifts": [{"from": "free CH4's C bonded to 4 H", "eV": {"r²SCAN": 1.98, "HSE06": 2.38, "RPBE": 1.7, "PBEsol": 2.03}, "initial-state_part_in_r²SCAN_eV": 3.39, "final-state_part_in_r²SCAN_eV": -1.41}], "that_shift_in_PySCF": {"eV": {"r²SCAN": 1.96}}, "in_r²SCAN": {"bader_charge_without_and_with_the_hole_e": [0.96, 0.42]}}, {"line": "O 1s", "atom": "O4", "which_is": "O bonded to C", "atoms_like_it_with_itself": 2, "bond_lengths_ang": {"C": [1.15]}, "binding_energy_eV": {"r²SCAN": 539.02, "HSE06": 539.1, "RPBE": 538.86, "PBEsol": 539.08}, "shifts": [{"from": "free H2O's O bonded to 2 H", "eV": {"r²SCAN": -0.88, "HSE06": -0.8, "RPBE": -1.04, "PBEsol": -0.82}, "initial-state_part_in_r²SCAN_eV": 1.57, "final-state_part_in_r²SCAN_eV": -2.45}], "that_shift_in_PySCF": {"eV": {"r²SCAN": -0.89}}, "in_r²SCAN": {"bader_charge_without_and_with_the_hole_e": [-1.15, -0.68]}}], "agreement_of_the_functionals": {"shifts_whose_sign_they_agree_on": 2, "shifts_whose_sign_they_disagree_on": 0, "other_shifts_within_0.1_eV_of_zero_in_one_or_more": 1, "their_mean_span": "0.38 eV, or 39% of the shifts' mean size"}, "structure": {"about": "In Å. The atoms with lines are numbered.", "atoms": ["Co1 0.00 0.00 0.00", "C2 1.60 -0.90 0.99", "C3 -1.12 1.30 -0.04", "O4 -1.88 2.16 -0.05", "C -0.50 -1.86 0.81", "C 0.81 -1.88 0.29", "C 0.77 -0.26 1.93", "C -0.55 -0.83 1.79", "H -1.33 -2.48 0.49", "H 1.17 -2.51 -0.51", "H 2.64 -0.68 0.81", "H 1.04 0.53 2.60", "H -1.42 -0.54 2.36", "C 0.54 0.33 -1.60", "O 0.90 0.55 -2.66"]}, "run_times": ["a molecule's ground state and core hole in PySCF, in r²SCAN, 4 runs (15 atoms): 301 to 618 s each on 16 vCPUs (AMD EPYC, Intel Xeon)."]}